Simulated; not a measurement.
{"material": "amorphous SiO₂/largely crystalline HfO₂ with an oxide layer of Be, at 10.9×10¹⁴ cations/cm²", "family": "thinner and thicker dipole layers between amorphous silica and largely crystalline hafnia", "design": {"dopant": "Be", "codopant": null, "share": 50, "cations": 12}, "added_cations_1e14_per_cm2": {"Be": 10.88}, "method": "Learned potentials made this structure. NEP89 quenched the two films, and PET-MAD relaxed them, and then, with every mass set to 25 u, melted the middle of the stack at 5000 K, held it at 3200 K for 4.5 ps, cooled it to 1400 K in 9 ps and then to 100 K, and relaxed it. r²SCAN at 500 eV (PAW, Γ point, dipole correction) then relaxed it for up to 12 steps, towards 0.12 eV/Å. Atoms tagged 0 stayed where the potentials put them, and those tagged 2 moved as one body. The undoped stacks' and crystalline oxides' values were calculated beforehand in the DFT code, with the same PAW files. A threshold shift is the vacuum step of a blank, which is the same stack with a layer of HfO₂, less this stack's. The blank's layer has as many cations as this one. What HSE06 adds to the blank is taken from a blank with eight. No cell was tested for whether bonds still join the silica to the hafnia.", "check_against_measurements": "At this dose the method failed its check. With La, Al and Y, mean shifts from the blank were 0.37 V off, where predicting no shift gives 0.29, though the three came out in the measured order. From the stack with no layer, which wasn't the check's zero, they were 0.20 V off. The measured values were interpolated or scaled from other doses, and the other elements and quantities are unchecked at this one. No measured shift was compared for Be.", "limits": "There is no silicon channel, gate metal or fixed charge, and the layer was put at the interface by hand. The potentials have no explicit long-range electrostatics. PET-MAD's energies favour large dipoles more than r²SCAN's do, so it probably exaggerates differences between layers. The slab's free faces can set its gap. The melt's height is fixed by an assumed volume for each oxide, which the added thickness mostly repeats.", "note": "This is one small glass. Its step scatters from glass to glass by 0.6 to 1.2 V, depending on the layer, so only the mean of many is a prediction. A state's shares are as the DFT code divides it among the atoms, and another division would give other shares.", "zero_of_the_shifts": "The blank only adds HfO₂ to HfO₂, which should shift nothing, yet its vacuum step lies 0.41 ± 0.05 V from that of the stack with no layer, for an unknown cause. So the zero of these shifts is unsure by about that much, and those from the blank were mostly more negative than the measured ones. This layer's mean shift is negative from the blank and positive from the stack with no layer, so the calculation doesn't show which way it moves a threshold.", "threshold_shift_of_all_cells_V": {"mean": -0.054, "standard_error": 0.084, "cells": 128, "mean_from_the_stack_with_no_layer": 0.356}, "r2SCAN": {"vacuum_step_hafnia_less_silica_eV": -2.414, "slab_gap_eV": 3.483, "highest_filled_state_shares": {"O": 0.94, "Si": 0.02, "Hf": 0.0, "Be": 0.04}, "lowest_empty_state_shares": {"O": 0.44, "Si": 0.0, "Hf": 0.55, "Be": 0.01}, "threshold_shift_V": 0.671, "largest_force_left_eV_per_angstrom": 0.139, "dopants": {"Be": {"effective_coordination_number": 3.17, "oxygen_bond_angstrom": 1.592, "share_of_its_oxygens_on_Si": 0.59, "share_of_its_oxygens_on_Hf": 0.52}}, "Si_O_Si_bridges": 40, "oxygens_on_one_Si": 17, "O_O_bonds": 0}, "structure_from_the_learned_potentials": {"cell_angstrom": [10.5, 10.5, 28.0], "elements": "O O O O Si O O Si Si Si O O Si O O O O Si Si O O O O O Si Si O Si O O O O O Si Si Si O Si Si Si Si O O O O O O Si O O O O O O O O O O Si Si Si O O Si O O Si O O O Si O O O O O Hf O O Hf O O O O Hf O O O O O O O Hf O Hf O Hf O O Hf O O Hf Hf Hf Hf O Hf Hf O O Hf O O Hf O O O O O O Hf Hf O Hf O O O O O Hf Hf Hf O O Hf O Hf O O Hf O O O O O O Be O O O Be O O Be O Be Be Be O O Be Be Be Be O Be Be", "tags": "101101000001100010010001011001010111111110001101100101011110111010010001211112222122122111112211122211121112211212122121211121121212222212211222111111111111111111111111", "positions_angstrom": [[2.152, 6.353, 10.397], [8.428, 9.501, 7.338], [1.771, 1.199, 11.798], [1.269, 2.514, 9.498], [6.46, 1.243, 5.862], [8.704, 8.894, 11.919], [7.334, 5.438, 5.578], [0.918, 10.482, 6.376], [5.293, 10.36, 8.106], [8.407, 6.592, 6.037], [3.147, 2.494, 5.945], [6.047, 7.481, 15.846], [7.493, 8.115, 11.201], [2.041, 4.934, 5.915], [6.105, 4.55, 7.828], [6.341, 0.931, 7.454], [5.086, 10.306, 9.726], [0.314, 2.493, 8.188], [7.405, 8.448, 8.034], [1.865, 9.891, 9.897], [0.814, 1.424, 7.098], [8.409, 8.034, 5.206], [5.873, 8.886, 7.645], [4.63, 5.302, 9.98], [0.693, 5.272, 6.782], [4.745, 9.21, 10.863], [5.513, 1.833, 12.105], [3.574, 0.929, 5.99], [9.287, 2.164, 8.582], [5.311, 2.782, 9.635], [3.861, 0.274, 7.466], [3.491, 9.703, 11.924], [2.281, 0.068, 5.478], [0.492, 9.454, 9.135], [3.72, 6.438, 10.669], [9.981, 8.558, 12.848], [8.93, 9.307, 16.735], [0.755, 6.461, 9.574], [9.039, 1.365, 9.983], [1.236, 4.018, 15.477], [1.92, 10.143, 11.476], [7.872, 6.982, 7.529], [10.147, 10.115, 5.427], [5.003, 0.852, 5.192], [6.058, 8.722, 11.715], [0.125, 7.97, 9.606], [0.218, 3.897, 7.447], [6.348, 2.476, 10.91], [4.044, 6.392, 12.289], [9.927, 5.966, 6.012], [1.153, 6.205, 8.01], [7.813, 6.521, 11.542], [7.592, 0.254, 5.201], [0.82, 9.205, 12.204], [3.555, 4.084, 7.955], [7.482, 1.366, 10.378], [4.519, 8.683, 14.06], [7.085, 3.875, 11.226], [0.962, 2.485, 11.121], [6.264, 4.364, 6.196], [5.661, 8.943, 15.214], [9.791, 10.425, 9.652], [10.129, 5.631, 10.347], [4.898, 4.13, 8.869], [9.875, 2.076, 11.192], [6.743, 2.852, 5.747], [3.355, 4.049, 6.33], [1.43, 3.768, 11.895], [0.94, 9.397, 7.58], [4.732, 4.597, 5.641], [8.635, 9.6, 5.729], [7.527, 8.42, 9.63], [4.614, 9.563, 20.993], [5.673, 3.84, 15.816], [6.656, 0.429, 17.805], [2.886, 6.764, 16.873], [6.36, 5.525, 15.293], [7.383, 0.817, 22.753], [2.085, 9.561, 20.787], [0.843, 2.563, 22.375], [7.383, 7.819, 22.764], [4.789, 9.442, 16.553], [7.382, 4.312, 22.759], [4.94, 4.317, 22.801], [4.675, 0.712, 17.65], [4.939, 7.811, 22.804], [4.618, 2.565, 20.988], [5.461, 5.686, 17.828], [3.783, 0.999, 13.992], [8.148, 4.291, 19.148], [3.154, 4.142, 19.014], [1.017, 2.813, 16.798], [6.088, 2.564, 22.382], [9.861, 9.563, 20.996], [1.694, 6.613, 18.517], [2.052, 9.805, 14.49], [7.568, 2.344, 18.574], [4.941, 0.816, 22.804], [7.334, 6.072, 20.804], [6.086, 9.563, 22.385], [10.223, 4.613, 15.58], [2.289, 10.232, 16.977], [0.59, 9.142, 15.912], [0.838, 6.064, 22.378], [1.361, 3.186, 18.808], [1.628, 10.111, 18.818], [8.64, 0.759, 19.216], [3.5, 7.814, 21.273], [6.082, 6.064, 22.385], [0.666, 1.259, 18.832], [0.775, 8.346, 18.12], [8.747, 7.815, 21.286], [0.14, 0.729, 15.771], [7.332, 9.565, 20.8], [4.372, 3.878, 17.295], [4.617, 6.066, 20.985], [10.195, 4.317, 22.806], [6.352, 8.071, 18.534], [2.136, 7.817, 22.751], [8.865, 2.746, 17.02], [9.863, 6.067, 20.992], [7.452, 6.12, 18.607], [4.655, 7.565, 17.601], [3.454, 0.589, 19.183], [3.503, 4.315, 21.27], [6.959, 9.743, 14.849], [0.555, 4.964, 18.617], [2.09, 2.566, 20.787], [1.726, 5.282, 14.271], [2.136, 4.311, 22.744], [2.204, 1.169, 15.324], [3.505, 0.814, 21.27], [8.751, 4.316, 21.284], [10.196, 0.815, 22.804], [9.865, 2.567, 20.992], [0.841, 9.561, 22.377], [3.35, 7.801, 19.144], [8.753, 0.815, 21.282], [2.136, 0.812, 22.741], [3.683, 2.025, 16.594], [7.923, 9.458, 18.468], [2.087, 6.07, 20.791], [10.194, 7.812, 22.808], [7.338, 2.57, 20.798], [10.157, 6.891, 12.883], [3.848, 3.681, 13.184], [4.272, 6.027, 14.66], [2.256, 3.84, 13.186], [7.955, 5.432, 16.667], [4.201, 7.89, 10.125], [6.284, 5.269, 13.34], [4.224, 7.198, 13.605], [9.624, 9.191, 14.302], [0.694, 7.336, 15.309], [10.189, 1.911, 16.617], [5.554, 2.58, 18.325], [3.489, 9.97, 13.699], [9.445, 6.198, 11.546], [2.873, 5.821, 15.433], [2.67, 4.456, 16.263], [8.716, 7.626, 19.133], [8.407, 9.51, 15.258], [7.004, 5.155, 11.951], [0.517, 6.315, 14.21], [4.573, 5.029, 13.24], [1.576, 2.85, 14.369], [4.419, 2.191, 13.093], [9.059, 4.28, 16.506]]}, "structure_after_r2SCAN": {"cell_angstrom": [10.5, 10.5, 28.0], "elements": "O O O O Si O O Si Si Si O O Si O O O O Si Si O O O O O Si Si O Si O O O O O Si Si Si O Si Si Si Si O O O O O O Si O O O O O O O O O O Si Si Si O O Si O O Si O O O Si O O O O O Hf O O Hf O O O O Hf O O O O O O O Hf O Hf O Hf O O Hf O O Hf Hf Hf Hf O Hf Hf O O Hf O O Hf O O O O O O Hf Hf O Hf O O O O O Hf Hf Hf O O Hf O Hf O O Hf O O O O O O Be O O O Be O O Be O Be Be Be O O Be Be Be Be O Be Be", "tags": "101101000001100010010001011001010111111110001101100101011110111010010001211112222122122111112211122211121112211212122121211121121212222212211222111111111111111111111111", "positions_angstrom": [[2.214, 6.401, 10.384], [8.428, 9.501, 7.338], [1.777, 1.142, 11.808], [1.294, 2.467, 9.48], [6.46, 1.243, 5.862], [8.81, 8.859, 11.918], [7.334, 5.438, 5.578], [0.918, 10.482, 6.376], [5.293, 10.36, 8.106], [8.407, 6.592, 6.037], [3.147, 2.494, 5.945], [6.374, 7.592, 15.624], [7.59, 8.123, 11.169], [2.041, 4.934, 5.915], [6.105, 4.55, 7.828], [6.341, 0.931, 7.454], [5.143, 10.333, 9.731], [0.314, 2.493, 8.188], [7.405, 8.448, 8.034], [1.928, 9.867, 9.877], [0.814, 1.424, 7.098], [8.409, 8.034, 5.206], [5.873, 8.886, 7.645], [4.665, 5.31, 9.978], [0.693, 5.272, 6.782], [4.84, 9.221, 10.848], [5.663, 1.837, 12.091], [3.574, 0.929, 5.99], [9.287, 2.164, 8.582], [5.307, 2.776, 9.636], [3.861, 0.274, 7.466], [3.592, 9.728, 11.903], [2.281, 0.068, 5.478], [0.531, 9.446, 9.138], [3.779, 6.471, 10.646], [10.108, 8.491, 12.81], [9.128, 9.392, 16.612], [0.802, 6.464, 9.576], [9.083, 1.358, 9.978], [1.465, 4.11, 15.339], [2.0, 10.099, 11.454], [7.872, 6.982, 7.529], [10.147, 10.115, 5.427], [5.003, 0.852, 5.192], [6.151, 8.715, 11.699], [0.156, 7.964, 9.623], [0.218, 3.897, 7.447], [6.422, 2.473, 10.841], [4.131, 6.434, 12.262], [9.927, 5.966, 6.012], [1.153, 6.205, 8.01], [7.911, 6.522, 11.447], [7.592, 0.254, 5.201], [0.974, 9.068, 12.169], [3.555, 4.084, 7.955], [7.524, 1.334, 10.341], [4.712, 8.743, 13.978], [7.178, 3.874, 11.091], [1.011, 2.445, 11.097], [6.264, 4.364, 6.196], [5.945, 9.051, 15.024], [9.85, 10.425, 9.674], [10.226, 5.597, 10.373], [4.898, 4.13, 8.869], [9.915, 2.079, 11.192], [6.743, 2.852, 5.747], [3.355, 4.049, 6.33], [1.555, 3.735, 11.818], [0.94, 9.397, 7.58], [4.732, 4.597, 5.641], [8.635, 9.6, 5.729], [7.588, 8.47, 9.618], [5.023, 9.696, 20.809], [5.94, 3.889, 15.597], [6.91, 0.537, 17.749], [3.188, 6.908, 16.716], [6.608, 5.603, 15.113], [7.792, 0.949, 22.569], [2.494, 9.694, 20.603], [1.252, 2.696, 22.191], [7.792, 7.952, 22.581], [5.144, 9.558, 16.394], [7.792, 4.444, 22.575], [5.348, 4.45, 22.618], [4.949, 0.855, 17.429], [5.348, 7.944, 22.62], [5.027, 2.698, 20.804], [5.801, 5.814, 17.552], [3.998, 1.034, 13.994], [8.495, 4.418, 18.953], [3.609, 4.329, 18.894], [1.127, 2.936, 16.601], [6.497, 2.696, 22.198], [10.27, 9.695, 20.812], [2.038, 6.729, 18.37], [2.224, 9.835, 14.416], [7.871, 2.464, 18.406], [5.35, 0.948, 22.62], [7.743, 6.204, 20.62], [6.495, 9.696, 22.201], [10.429, 4.746, 15.29], [2.705, 10.335, 16.844], [0.788, 9.146, 15.823], [1.247, 6.196, 22.194], [1.874, 3.293, 18.511], [2.013, 10.224, 18.66], [9.006, 0.901, 19.015], [3.909, 7.946, 21.089], [6.491, 6.197, 22.201], [1.117, 1.402, 18.713], [1.104, 8.476, 18.01], [9.156, 7.948, 21.102], [0.366, 0.752, 15.743], [7.742, 9.698, 20.616], [4.696, 4.031, 17.107], [5.026, 6.198, 20.801], [10.604, 4.45, 22.622], [6.661, 8.142, 18.4], [2.545, 7.949, 22.567], [9.053, 2.856, 16.767], [10.272, 6.2, 20.808], [7.802, 6.248, 18.408], [4.988, 7.698, 17.408], [3.869, 0.683, 19.022], [3.912, 4.447, 21.086], [7.214, 9.894, 14.651], [0.97, 5.024, 18.502], [2.498, 2.699, 20.603], [1.967, 5.389, 14.229], [2.545, 4.443, 22.56], [2.386, 1.225, 15.25], [3.914, 0.946, 21.086], [9.16, 4.448, 21.101], [10.605, 0.948, 22.62], [10.274, 2.7, 20.808], [1.25, 9.694, 22.193], [3.699, 7.928, 18.965], [9.162, 0.947, 21.098], [2.545, 0.944, 22.557], [3.765, 2.227, 16.605], [8.194, 9.585, 18.354], [2.496, 6.203, 20.607], [10.603, 7.944, 22.625], [7.747, 2.702, 20.614], [10.184, 6.828, 12.929], [4.023, 3.721, 13.087], [4.501, 6.076, 14.613], [2.449, 3.832, 13.039], [8.238, 5.539, 16.462], [4.281, 7.912, 10.103], [6.411, 5.32, 13.18], [4.396, 7.252, 13.55], [9.839, 9.214, 14.234], [0.762, 7.306, 15.375], [10.356, 2.004, 16.434], [5.872, 2.72, 18.079], [3.655, 10.005, 13.64], [9.528, 6.171, 11.552], [3.09, 5.91, 15.366], [2.827, 4.566, 16.267], [9.059, 7.743, 18.956], [8.632, 9.62, 15.14], [7.098, 5.165, 11.786], [0.526, 6.187, 14.345], [4.729, 5.078, 13.148], [1.819, 2.924, 14.262], [4.601, 2.235, 13.064], [9.276, 4.374, 16.255]]}, "run_times": ["melt and quench of 2 cells with the learned potential PET-MAD, 64 runs (168 atoms): 2,757 to 4,748 s each on 4 vCPUs (AMD EPYC, Intel Xeon).", "r²SCAN relaxation, 128 runs (168 atoms): 110 to 756 s each on 16 vCPUs (AMD EPYC, Intel Xeon).", "HSE06 single point, 4 runs (168 atoms): 396 to 638 s each on 16 vCPUs (AMD EPYC, Intel Xeon)."]}